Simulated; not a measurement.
{"formula": "YSc4Pd5", "space_group": "P4/mmm", "property": "optical response and colour of a metal", "method": {"name": "r²SCAN", "program": "dft", "known_error": "In our tests on 21 metals, its reflectance near 633 nm missed the measured one by 4 percentage points in the median, but by 19 to 28 in copper, TiN and AuAl₂, and in an earlier test by 38 in VN."}, "notes": ["The spectrum is that of independent particles, without local fields or spin–orbit coupling. The free electrons' damping isn't calculated, but taken as 0.1 eV. The transitions between bands are smeared by 0.1 eV, and their lifetimes, which would smooth peaks and dips, are left out.", "A reflectance is a flat surface's at normal incidence, and the colour is that of its mirror reflection in daylight. They and ε are means over polarisations. The film is free-standing and has that mean ε, and the sunlight is AM1.5G. The sphere is far smaller than the wavelength, and a value for a range is a mean over photon energy. The dip is the lowest clear local minimum from 390 to 750 nm, and its place is only rough.", "The lowest plasmon is taken as the first energy at which ε₁ rises through zero with an ε₂ under 2, or under 5 if that zero is sharp. The strongest peak of energy loss can lie far higher. Over 8 eV ε₁ often grazes zero, so the plasmon can be many eV wide, and another zero could have counted. Its energy hasn't been tested against measurement."], "structure": {"cell": {"a": 3.339, "c": 16.624}, "sites": [["Y", "1a", 0, 0, 0], ["Sc", "2g", 0, 0, 0.2085], ["Sc", "2g", 0, 0, 0.4031], ["Pd", "1d", 0.5, 0.5, 0.5], ["Pd", "2h", 0.5, 0.5, 0.1177], ["Pd", "2h", 0.5, 0.5, 0.3085]], "relaxed_in": "r²SCAN", "starting_structure": "a calculated one from the Alexandria database"}, "values": {"unscreened_plasma_energy_of_free_electrons_eV": 5.4, "least_unscreened_plasma_energy_over_polarisations_eV": 3.35, "polarisation_of_plasmon_and_onset": "across c", "lowest_plasmon_eV": 10.72, "interband_onset_eV": null, "reflectance_percent": {"450 nm": 28, "550 nm": 42, "633 nm": 59, "650 nm": 62}, "permittivity_at_633_nm": {"ε1": -5.4, "ε2": 6.1}, "dip_in_reflectance": {"wavelength_nm": 420, "reflectance_percent": 23}, "interband_ε2": {"0.5 eV": 73, "0.75 eV": 21, "1 eV": 16, "1.25 eV": 17, "1.5 eV": 10, "2 eV": 5.6, "3 eV": 4.5, "5 eV": 13}, "plasmonic_quality_−ε1/ε2_at_633_nm": 0.89, "colour_CIELAB": {"L*": 72, "a*": 7, "b*": 22, "C*": 23}, "sunlight_absorbed_by_an_opaque_piece_percent": 37, "daylight_through_a_10_nm_film_percent": 56, "width_of_hyperbolic_range_eV": 0.0, "absorption_of_a_small_sphere_in_water_um2_per_um3": {"400 to 700 nm": 32, "700 to 1350 nm": 5.9}, "mean_interband_ε2_from_800_to_2500_nm": 23}, "ground_state": {"method": "r²SCAN", "program": "dft", "energy_above_hull_meV_per_atom": 9, "magnetic_order": "none"}, "notes_on_the_results": {"notes": ["The free electrons' plasma energy is 5.40 eV (6.2 across c and 3.3 along c). The plasmon is given for light polarised across c, where the crystal conducts best. That polarisation's ε₁ first rises through zero at 2.52 eV, but with an ε₂ of 5.2 that is too damped to count as a plasmon. The lowest zero that is sharp, or has little loss, is the plasmon at 10.72 eV.", "Up to 8 eV, the mean ε₂ of the transitions between bands has a local peak of 15 at 4.7 eV. For light polarised across c, the ε₂ of the transitions between bands is already over 1 at 0.3 eV, the lowest energy that is looked at, so no onset is given. A clear window, in which it stays under 1 just above the plasmon, is looked for only where the plasmon lies under 5 eV.", "At 633 nm, depending on the polarisation, it reflects 57% across c and 64% along c, a contrast of 7 points.", "Between 0.5 and 5 eV, a small sphere of it in water absorbs with its most prominent peak at 2.16 eV, where its cross-section for each volume is 40 μm² per μm³ and ε is −3.3 + 5.4i for the polarisation that absorbs most. The sphere's plasmon needs ε₁ near −3.5 and a small ε₂.", "From 0.33 eV to 0.42 eV, ε₁ is negative for one polarisation and positive for another. But to count as hyperbolic it has to be larger in size than ε₂ in both, and no such range is 0.05 eV wide. Within that stretch it comes nearest at 0.38 eV, where ε is −292 + 87i across c and 9.1 + 200i along c."]}, "run_times": {"this_property": ["r²SCAN single point with independent-particle optics (10 atoms, 324 k-points, 162-point k-mesh for the optics, 183 bands, k·p interpolation between the k-points): 2.3 min on 4 vCPUs (AMD EPYC)."]}}